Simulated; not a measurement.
{"what": "Decomposition of Si(CH3)3(N(CH3)2) in the gas", "formula": "SiC5H15N", "about": "The first step by which one uncharged molecule falls into two, in the gas, which competes with atomic layer deposition. Routes of several steps, chains of radicals, reactions between molecules and those on surfaces weren't searched, and any of them can be far faster. The molecule is a precursor, a co-reactant or a possible by-product of a cycle that deposits a conductor, and may never have been made. Formulas show which atoms are joined, and no multiple bonds.", "method": {"program": "The DFT code, in Gaussian basis sets, with all electrons and scalar relativity (X2C), but for the values that are marked as in plane waves.", "search": "The learned potential OrbMol-v2 searched each species' shapes, conformers and spins. It also ranked the breaking of every bond outside a ring, and the usual eliminations, in which an atom or group moves through a ring of up to six to another that then leaves. It sought the saddles of up to six with low products. DFT followed the loss of each ligand from a metal, and what the potential found likeliest of the rest. Retro-ene steps, those that break two bonds of a ring, and most within one alkyl group weren't searched.", "structures": "The lowest few forms of each low spin, and the saddles, were relaxed in PBE0-D3(BJ), which also gave the harmonic vibrations. That used x2c-TZVPPall on C and H, and the energies' basis on other atoms.", "energies": "Single points on those structures, each with a search for lower electronic states, in x2c-TZVPPall (quadruple zeta from K on) with added diffuse functions, and with no counterpoise correction. Open shells are unrestricted, and so is a singlet where that lowers it. Each species has the spin that is lowest in ωB97M-V, which is the main method, and a saddle has the molecule's. ωB97M(2) is a double hybrid, which can fail badly for a partly filled d shell.", "CCSD(T)": "On restricted Hartree–Fock orbitals, in x2c-TZVPPall, plus MP2's change on going to x2c-QZVPPall with added diffuse functions. Hf to Hg instead have cc-pwCVTZ-PP and cc-pwCVQZ-PP, with core potentials. The valence is correlated, with any shells just under it. It isn't extrapolated to a complete basis.", "plane_waves": "Four functionals that are used on metals' surfaces are shown for comparison, and enter no rate. They are PAW single points on the same structures and spins, with 10 Å or more between periodic images, and cutoffs centred on 510 or 570 eV. RPBE has no dispersion, and optB88-vdW is close kin to rev-vdW-DF2, so their agreement shows little.", "thermal_terms": "An ideal gas of rigid rotors with unscaled harmonic vibrations, in one conformer. The entropy of modes under about 100 cm⁻¹ is damped by Grimme's formula. All the methods share these terms, and the spin–orbit shift.", "charges_and_bond_orders": "Intrinsic charges come from the DFT code's own form of intrinsic atomic orbitals, and bond orders are Wiberg–Mayer indices in similar orbitals.", "rates": "A channel with a saddle has transition-state theory's rate, with no tunnelling. One without is a rough ceiling, as no path was calculated: the equilibrium constant, times the rate at which its products would rejoin at every collision of hard spheres 5 Å across. That ceiling and kT/h cap every channel. A barrier to rejoining, a change of spin or the need to line up can make the real rate lower by powers of ten. Each is then slowed to 100 Pa of N2 by Lindemann and Hinshelwood's formula, with strong collisions and harmonic states. They're forward rates alone, and an error of 10 kJ/mol changes one 8-fold at 300 °C. The shared entropies' error can be tenfold too, and isn't in the spread."}, "check_against_measurements": "On 36 measured main-group bond enthalpies (nearly all to H, halogens or alkyls, and none of them to Ga or In), ωB97M-V is off by a mean of 10 kJ/mol (3.1%), and passes the marks that were set beforehand. A check on 9 measured activation energies (of β-hydride elimination from alkyls of B, Al and Ga, and of the decay of SiH4, Si2H6 and GeH4) missed its marks, as only 5 gave a saddle in PBE0. With ωB97M-V added for such saddles, 9 of the same cases give one, and ωB97M-V is off by a mean of 10 kJ/mol (6.3%), and most on Si2H6, whose saddle lies under its products. Its changes between like molecules are 83% off, and too few are clear for a verdict. Against 5 measured rates of silanes' and aluminium alkyls' eliminations at high pressure, the rates were off by a mean factor of 18.1 in ωB97M-V, 19.8 in PBE0-D3(BJ) and 86.0 in r²SCAN-D4. As free-energy barriers, in ωB97M-V, 8 differences between them of over 0.2 eV (0.68 on average) were 29% off, and 100% had the right sign. So ωB97M-V missed our pass mark (tenfold, with differences under 50% off and 85% right in sign). No transition metal's rate was checked, nor the slowing at low pressure.", "searched": {"starts_of_the_molecule": 24, "channels_ranked_by_the_learned_potential": 10, "saddles_sought": 5, "saddles_that_it_found": 2}, "doubts": ["Some of these results are doubtful; see the notes after them."], "channels": [{"reaction": "Si(CH3)3(N(CH3)2) → Si(CH3)3(NCH3) + CH3", "how": "a covalent bond breaks", "products_less_the_molecule": {"enthalpy_at_298_K_kJ_per_mol": {"ωB97M-V": 351.7, "PBE0-D3(BJ)": 341.4, "r²SCAN-D4": 313.3, "ωB97M(2)": 358.0, "CCSD(T)": 351.1}, "agreement": "They agree on its sign, and span 45 kJ/mol, or 13% of ωB97M-V's.", "the_same_in_plane_waves": {"rev-vdW-DF2": 343.5, "r²SCAN+rVV10": 315.6, "optB88-vdW": 334.7, "RPBE": 296.9}, "PBE0-D3(BJ)_entropy_at_298_K_and_1_bar_J_per_mol_K": 186}, "ceiling_on_the_forward_rate_at_300_°C": {"log10_per_s_in_100_Pa_of_N2": {"ωB97M-V": -12.3, "PBE0-D3(BJ)": -11.4, "r²SCAN-D4": -8.8, "ωB97M(2)": -12.9, "CCSD(T)": -12.3}, "in_ωB97M-V": {"at_high_pressure": {"log10_per_s": -12.3, "Arrhenius_energy_kJ_per_mol": 351, "log10_of_the_prefactor_per_s": 19.7}, "log10_of_the_share_of_10_Pa_of_this_reactant_that_this_step_alone_would_split_at_equilibrium": -9.1}}}, {"reaction": "Si(CH3)3(N(CH3)2) → Si(CH3)3(N(CH2)(CH3)) + H", "how": "a covalent bond breaks", "products_less_the_molecule": {"enthalpy_at_298_K_kJ_per_mol": {"ωB97M-V": 375.9, "PBE0-D3(BJ)": 363.3, "r²SCAN-D4": 358.7, "ωB97M(2)": 379.1, "CCSD(T)": 379.3}, "agreement": "They agree on its sign, and span 21 kJ/mol, or 5% of ωB97M-V's.", "the_same_in_plane_waves": {"rev-vdW-DF2": 369.6, "r²SCAN+rVV10": 358.8, "optB88-vdW": 366.9, "RPBE": 349.0}, "PBE0-D3(BJ)_entropy_at_298_K_and_1_bar_J_per_mol_K": 128}, "ceiling_on_the_forward_rate_at_300_°C": {"log10_per_s_in_100_Pa_of_N2": {"ωB97M-V": -16.8, "PBE0-D3(BJ)": -15.7, "r²SCAN-D4": -15.3, "ωB97M(2)": -17.1, "CCSD(T)": -17.1}, "in_ωB97M-V": {"at_high_pressure": {"log10_per_s": -16.8, "Arrhenius_energy_kJ_per_mol": 379, "log10_of_the_prefactor_per_s": 17.7}, "log10_of_the_share_of_10_Pa_of_this_reactant_that_this_step_alone_would_split_at_equilibrium": -11.7}}}, {"reaction": "Si(CH3)3(N(CH3)2) → SiH(CH3)3 + CH3NCH2", "how": "H moves from C to Si through a ring of 4 atoms, and the bond between that Si and N breaks", "products_less_the_molecule": {"enthalpy_at_298_K_kJ_per_mol": {"ωB97M-V": 149.8, "PBE0-D3(BJ)": 156.1, "r²SCAN-D4": 149.1, "ωB97M(2)": 148.1, "CCSD(T)": 144.8}, "agreement": "They agree on its sign, and span 11 kJ/mol, or 8% of ωB97M-V's.", "the_same_in_plane_waves": {"rev-vdW-DF2": 136.6, "r²SCAN+rVV10": 152.3, "optB88-vdW": 136.1, "RPBE": 96.0}, "PBE0-D3(BJ)_entropy_at_298_K_and_1_bar_J_per_mol_K": 160}, "saddle": {"notes": "It's the lowest of 16 tries with the learned potential, refined in PBE0-D3(BJ). Only the potential's own saddle, which lies close by, was followed downhill to both sides.", "over_the_molecule": {"enthalpy_at_298_K_kJ_per_mol": {"ωB97M-V": 338.9, "PBE0-D3(BJ)": 329.7, "r²SCAN-D4": 321.3, "ωB97M(2)": 343.4, "CCSD(T)": 342.5}, "agreement": "They agree on its sign, and span 22 kJ/mol, or 7% of ωB97M-V's.", "the_same_in_plane_waves": {"rev-vdW-DF2": 309.0, "r²SCAN+rVV10": 321.1, "optB88-vdW": 313.3, "RPBE": 307.3}, "PBE0-D3(BJ)_entropy_at_298_K_and_1_bar_J_per_mol_K": -9}, "in_PBE0-D3(BJ)": {"imaginary_wavenumber_cm⁻¹": 652, "breaking": [{"bond": "C–H", "length_Å": 1.446, "PBE0_order": 0.38}, {"bond": "Si–N", "length_Å": 2.251, "PBE0_order": 0.23}], "forming": [{"bond": "Si–H", "length_Å": 1.656, "PBE0_order": 0.38}], "atoms_Å": "C 0.000 0.000 0.000; H 0.139 0.523 0.947; H 0.893 0.192 -0.618; H -0.009 -1.077 0.218; N -1.234 0.420 -0.621; C -1.419 -0.133 -1.821; H -2.432 -0.123 -2.229; H -0.809 0.656 -2.869; H -0.855 -1.019 -2.147; Si -1.143 2.096 -2.122; C -2.820 2.604 -1.472; H -3.108 3.566 -1.901; H -3.586 1.878 -1.753; H -2.810 2.662 -0.386; C 0.391 2.768 -1.305; H 1.302 2.340 -1.724; H 0.404 3.837 -1.539; H 0.400 2.644 -0.225; C -1.125 2.869 -3.864; H -1.943 2.481 -4.478; H -1.254 3.955 -3.797; H -0.188 2.672 -4.391"}}, "forward_rate_at_300_°C": {"log10_per_s_in_100_Pa_of_N2": {"ωB97M-V": -18.2, "PBE0-D3(BJ)": -17.4, "r²SCAN-D4": -16.6, "ωB97M(2)": -18.7, "CCSD(T)": -18.6}, "in_ωB97M-V": {"at_high_pressure": {"log10_per_s": -18.2, "Arrhenius_energy_kJ_per_mol": 344, "log10_of_the_prefactor_per_s": 13.1}, "log10_of_the_share_of_10_Pa_of_this_reactant_that_this_step_alone_would_split_at_equilibrium": -0.6}}}, {"reaction": "Si(CH3)3(N(CH3)2) → Si(CH2)(CH3)(N(CH3)2) + CH4", "how": "H moves from C to C through a ring of 4 atoms, and the bond between that C and Si breaks", "products_less_the_molecule": {"enthalpy_at_298_K_kJ_per_mol": {"ωB97M-V": 201.3, "PBE0-D3(BJ)": 204.3, "r²SCAN-D4": 196.7, "ωB97M(2)": 199.6, "CCSD(T)": 197.6}, "agreement": "They agree on its sign, and span 8 kJ/mol, or 4% of ωB97M-V's.", "the_same_in_plane_waves": {"rev-vdW-DF2": 183.9, "r²SCAN+rVV10": 198.9, "optB88-vdW": 185.5, "RPBE": 161.5}, "PBE0-D3(BJ)_entropy_at_298_K_and_1_bar_J_per_mol_K": 140}, "saddle": {"notes": "It's the lowest of 24 tries with the learned potential, refined in PBE0-D3(BJ). Only the potential's own saddle, which lies close by, was followed downhill to both sides.", "over_the_molecule": {"enthalpy_at_298_K_kJ_per_mol": {"ωB97M-V": 345.4, "PBE0-D3(BJ)": 333.1, "r²SCAN-D4": 327.7, "ωB97M(2)": 350.4, "CCSD(T)": 349.8}, "agreement": "They agree on its sign, and span 23 kJ/mol, or 7% of ωB97M-V's.", "the_same_in_plane_waves": {"rev-vdW-DF2": 314.9, "r²SCAN+rVV10": 327.1, "optB88-vdW": 321.9, "RPBE": 315.9}, "PBE0-D3(BJ)_entropy_at_298_K_and_1_bar_J_per_mol_K": 1}, "in_PBE0-D3(BJ)": {"imaginary_wavenumber_cm⁻¹": 1308, "breaking": [{"bond": "C–H", "length_Å": 1.672, "PBE0_order": 0.27}, {"bond": "Si–C", "length_Å": 2.234, "PBE0_order": 0.26}], "forming": [{"bond": "C–H", "length_Å": 1.334, "PBE0_order": 0.45}], "atoms_Å": "C 0.000 0.000 0.000; H 0.697 0.589 -0.595; H 0.044 -1.033 -0.364; H 0.356 0.000 1.040; N -1.340 0.522 -0.106; C -2.313 -0.252 0.631; H -2.078 -0.288 1.703; H -3.305 0.183 0.505; H -2.344 -1.283 0.262; Si -1.724 2.085 -0.664; C -3.300 2.843 -0.629; H -2.045 3.465 0.285; H -3.775 3.163 -1.552; H -3.997 2.627 0.176; C -0.968 3.297 1.054; H 0.041 2.958 0.808; H -0.896 4.377 1.213; H -1.298 2.815 1.973; C -0.554 2.673 -1.979; H -0.811 2.197 -2.928; H -0.666 3.751 -2.100; H 0.493 2.458 -1.766"}}, "forward_rate_at_300_°C": {"log10_per_s_in_100_Pa_of_N2": {"ωB97M-V": -18.3, "PBE0-D3(BJ)": -17.2, "r²SCAN-D4": -16.7, "ωB97M(2)": -18.8, "CCSD(T)": -18.7}, "in_ωB97M-V": {"at_high_pressure": {"log10_per_s": -18.3, "Arrhenius_energy_kJ_per_mol": 350, "log10_of_the_prefactor_per_s": 13.5}, "log10_of_the_share_of_10_Pa_of_this_reactant_that_this_step_alone_would_split_at_equilibrium": -3.5}}}, {"reaction": "Si(CH3)3(N(CH3)2) → Si(CH3)(N(CH3)2) + C2H6", "how": "an elimination", "products_less_the_molecule": {"enthalpy_at_298_K_kJ_per_mol": {"ωB97M-V": 200.5, "PBE0-D3(BJ)": 206.2, "r²SCAN-D4": 212.2, "ωB97M(2)": 198.2, "CCSD(T)": 197.4}, "agreement": "They agree on its sign, and span 15 kJ/mol, or 7% of ωB97M-V's.", "the_same_in_plane_waves": {"rev-vdW-DF2": 181.8, "r²SCAN+rVV10": 214.0, "optB88-vdW": 184.6, "RPBE": 157.9}, "PBE0-D3(BJ)_entropy_at_298_K_and_1_bar_J_per_mol_K": 142}, "saddle": "In 48 tries the learned potential found no saddle that joins these, which doesn't show that there is none. It has no rate."}], "these_channels_together": {"conditions": "10 Pa of the vapour in 100 Pa of N2. In ωB97M-V at 300 °C the fastest is Si(CH3)3(N(CH3)2) → Si(CH3)3(NCH3) + CH3, which has only a ceiling. It's for single molecules, with no oligomer counted.", "fastest_of_them_at_300_°C": "the same in every method", "log10_of_the_ceiling_on_the_forward_rate_per_s": {"100 °C": {"ωB97M-V": -29.4, "PBE0-D3(BJ)": -28.0, "r²SCAN-D4": -24.1, "ωB97M(2)": -30.3, "CCSD(T)": -29.4}, "200 °C": {"ωB97M-V": -19.1, "PBE0-D3(BJ)": -17.9, "r²SCAN-D4": -14.8, "ωB97M(2)": -19.8, "CCSD(T)": -19.0}, "300 °C": {"ωB97M-V": -12.3, "PBE0-D3(BJ)": -11.4, "r²SCAN-D4": -8.8, "ωB97M(2)": -12.9, "CCSD(T)": -12.3}, "400 °C": {"ωB97M-V": -7.6, "PBE0-D3(BJ)": -6.8, "r²SCAN-D4": -4.6, "ωB97M(2)": -8.0, "CCSD(T)": -7.5}}, "spread_across_methods_in_powers_of_ten": {"100 °C": 6.3, "200 °C": 4.9, "300 °C": 4.1, "400 °C": 3.5}, "°C_at_which_the_ceiling_on_the_forward_rate_reaches_0.01_per_s": {"ωB97M-V": 575, "PBE0-D3(BJ)": 550, "r²SCAN-D4": 480, "ωB97M(2)": 590, "CCSD(T)": 570}, "°C_at_which_Si(CH3)3(N(CH3)2) → Si(CH3)3(NCH3) + CH3_alone_would_split_1%_of_10_Pa_of_its_reactant_at_equilibrium": {"ωB97M-V": 760, "PBE0-D3(BJ)": 730, "r²SCAN-D4": 645, "ωB97M(2)": 780, "CCSD(T)": 760}}, "species": [{"species": "Si(CH3)3(N(CH3)2)", "spin_in_ωB97M-V": "singlet", "in_PBE0-D3(BJ)": {"bond_lengths_Å": {"C–H": [1.09, 1.1], "C–N": [1.44], "Si–N": [1.74], "Si–C": [1.87, 1.88]}, "dipole_moment_D": 0.19, "highest_filled_level_eV": -6.03, "orbital_gap_eV": 5.78, "zero_point_energy_kJ_per_mol": 507.0, "entropy_at_298_K_J_per_mol_K": 431, "atoms_Å": "C 0.000 0.000 0.000; H 0.682 0.765 0.372; H 0.485 -0.498 -0.855; H -0.113 -0.752 0.790; N -1.279 0.573 -0.337; C -2.223 -0.426 -0.776; H -2.369 -1.184 0.003; H -3.195 0.023 -0.981; H -1.895 -0.954 -1.685; Si -1.393 2.206 -0.912; C -3.180 2.749 -0.803; H -3.254 3.814 -1.036; H -3.821 2.219 -1.510; H -3.579 2.595 0.202; C -0.327 3.292 0.178; H 0.738 3.088 0.055; H -0.488 4.341 -0.081; H -0.580 3.162 1.232; C -0.816 2.388 -2.690; H -1.415 1.768 -3.363; H -0.896 3.423 -3.033; H 0.228 2.082 -2.798"}}, {"species": "CH3", "spin_in_ωB97M-V": "doublet", "in_PBE0-D3(BJ)": {"bond_lengths_Å": {"C–H": [1.08]}, "atoms_Å": "C 0.000 0.000 0.000; H 0.208 0.568 0.894; H -0.318 -1.029 0.076; H 0.110 0.460 -0.970"}}, {"species": "Si(CH3)3(NCH3)", "spin_in_ωB97M-V": "doublet", "in_PBE0-D3(BJ)": {"bond_lengths_Å": {"C–H": [1.09, 1.1], "C–N": [1.42], "Si–N": [1.76], "Si–C": [1.86, 1.88]}, "atoms_Å": "C 0.000 0.000 0.000; H -1.056 -0.027 0.285; H 0.584 -0.136 0.925; H 0.248 1.012 -0.356; N 0.331 -1.041 -0.907; Si 1.805 -0.934 -1.857; C 1.496 0.326 -3.210; H 0.642 0.037 -3.824; H 1.297 1.316 -2.794; H 2.370 0.406 -3.862; C 2.128 -2.619 -2.583; H 2.276 -3.359 -1.794; H 3.019 -2.615 -3.214; H 1.281 -2.944 -3.190; C 3.247 -0.396 -0.785; H 3.411 -1.099 0.035; H 3.080 0.594 -0.354; H 4.167 -0.352 -1.373"}}, {"species": "Si(CH3)3(N(CH2)(CH3))", "spin_in_ωB97M-V": "doublet", "in_PBE0-D3(BJ)": {"bond_lengths_Å": {"C–H": [1.08, 1.09, 1.1], "C–N": [1.38, 1.45], "Si–N": [1.75], "Si–C": [1.86, 1.87]}, "atoms_Å": "C 0.000 0.000 0.000; H 0.987 0.278 -0.346; H -0.378 -0.989 -0.208; N -0.536 0.703 1.056; C 0.077 1.983 1.328; H -0.353 2.433 2.223; H -0.058 2.684 0.495; H 1.152 1.865 1.499; Si -2.098 0.330 1.757; C -1.986 0.531 3.613; H -1.230 -0.136 4.033; H -2.947 0.286 4.074; H -1.737 1.552 3.908; C -2.529 -1.432 1.323; H -1.754 -2.126 1.651; H -2.675 -1.562 0.250; H -3.461 -1.711 1.820; C -3.398 1.499 1.087; H -4.380 1.285 1.516; H -3.154 2.538 1.319; H -3.474 1.407 0.002"}}, {"species": "H", "spin_in_ωB97M-V": "doublet"}, {"species": "CH3NCH2", "spin_in_ωB97M-V": "singlet", "in_PBE0-D3(BJ)": {"bond_lengths_Å": {"C–H": [1.09, 1.1], "C–N": [1.26, 1.44]}, "atoms_Å": "C 0.000 0.000 0.000; H 0.490 0.944 -0.275; H -1.029 0.052 0.350; N 0.572 -1.117 -0.072; C 1.933 -1.149 -0.540; H 2.561 -1.608 0.227; H 1.991 -1.792 -1.421; H 2.336 -0.158 -0.790"}}, {"species": "SiH(CH3)3", "spin_in_ωB97M-V": "singlet", "in_PBE0-D3(BJ)": {"bond_lengths_Å": {"C–H": [1.09], "Si–C": [1.87], "Si–H": [1.49]}, "atoms_Å": "C 0.000 0.000 0.000; H -1.045 -0.303 -0.106; H 0.044 0.793 0.749; H 0.559 -0.855 0.384; Si 0.692 0.579 -1.642; H 2.116 0.980 -1.445; C 0.628 -0.808 -2.899; H 1.195 -1.676 -2.559; H -0.403 -1.127 -3.070; H 1.043 -0.491 -3.858; C -0.267 2.064 -2.263; H -1.318 1.808 -2.418; H 0.134 2.424 -3.213; H -0.226 2.889 -1.548"}}, {"species": "Si(CH2)(CH3)(N(CH3)2)", "spin_in_ωB97M-V": "singlet", "in_PBE0-D3(BJ)": {"bond_lengths_Å": {"C–H": [1.08, 1.09, 1.1], "Si–C": [1.7, 1.86], "Si–N": [1.7], "C–N": [1.44]}, "atoms_Å": "C 0.000 0.000 0.000; H 0.848 -0.251 -0.625; H -0.297 -0.757 0.713; Si -0.745 1.511 -0.210; C -0.175 2.766 -1.454; H -0.954 3.001 -2.181; H 0.679 2.352 -1.991; H 0.139 3.697 -0.980; N -2.086 2.050 0.683; C -2.687 1.219 1.699; H -2.172 0.262 1.763; H -2.635 1.700 2.683; H -3.742 1.024 1.474; C -2.721 3.335 0.532; H -2.234 3.923 -0.245; H -3.777 3.224 0.259; H -2.678 3.910 1.466"}}, {"species": "CH4", "spin_in_ωB97M-V": "singlet", "in_PBE0-D3(BJ)": {"bond_lengths_Å": {"C–H": [1.09]}, "atoms_Å": "C 0.000 0.000 0.000; H 0.445 -0.873 -0.475; H -1.022 0.125 -0.354; H -0.004 -0.137 1.080; H 0.582 0.885 -0.251"}}, {"species": "C2H6", "spin_in_ωB97M-V": "singlet", "in_PBE0-D3(BJ)": {"bond_lengths_Å": {"C–H": [1.09], "C–C": [1.52]}, "atoms_Å": "C 0.000 0.000 0.000; H -0.835 0.075 -0.699; H 0.750 -0.650 -0.455; H 0.440 0.995 0.092; C -0.451 -0.534 1.348; H -0.893 -1.528 1.256; H -1.201 0.117 1.803; H 0.384 -0.609 2.047"}}, {"species": "Si(CH3)(N(CH3)2)", "spin_in_ωB97M-V": "singlet", "in_PBE0-D3(BJ)": {"bond_lengths_Å": {"C–H": [1.09, 1.1], "Si–C": [1.91], "Si–N": [1.72], "C–N": [1.44, 1.45]}, "atoms_Å": "C 0.000 0.000 0.000; H 0.686 0.480 0.706; H -0.875 0.645 -0.102; H 0.498 -0.040 -0.974; Si -0.553 -1.726 0.596; N 0.949 -2.556 0.685; C 2.283 -2.088 0.388; H 2.273 -1.050 0.066; H 2.739 -2.692 -0.405; H 2.928 -2.168 1.271; C 0.949 -3.939 1.117; H 1.553 -4.068 2.022; H -0.071 -4.260 1.333; H 1.363 -4.593 0.341"}}], "relaxed_again_in_plane_waves": {"method": "From the same search, relaxed in rev-vdW-DF2 with the spin held, and with vibrations by finite differences. Its entropy is harmonic, at 1 bar, with softer modes raised to 50 cm⁻¹.", "species": [{"species": "Si(CH3)3(N(CH3)2)", "in_rev-vdW-DF2": {"spin": "singlet", "entropy_at_298_K_J_per_mol_K": 439, "wavenumbers_cm⁻¹_(imaginary_as_negative)": "31 97 128 153 159 184 187 203 221 227 234 306 325 364 565 657 658 663 672 734 752 832 834 848 973 1055 1085 1130 1163 1236 1239 1246 1262 1394 1403 1405 1410 1414 1415 1420 1430 1431 1438 1454 1473 2833 2836 2909 2915 2932 2942 2943 3004 3006 3010 3011 3014 3016 3021 3022"}}]}, "notes_on_the_results": {"doubts": ["The total lacks Si(CH3)3(N(CH3)2) → Si(CH3)(N(CH3)2) + C2H6, which has no rate but may be faster."]}, "run_times": ["search over shapes, conformers and spins, with the learned potential OrbMol-v2, 10 runs (4 to 22 atoms): 13 to 88 s each on 4 vCPUs (AMD EPYC, Intel Xeon).", "rev-vdW-DF2 relaxations and vibrations in plane waves, in the DFT code (22 atoms): 1,161 s on 8 vCPUs (AMD EPYC).", "single points in four functionals in plane waves, in the DFT code, 14 runs (1 to 22 atoms): 52 to 195 s each on 8 vCPUs (AMD EPYC).", "PBE0-D3(BJ) relaxations and vibrations, in the DFT code, 4 runs (17 to 22 atoms): 64 to 164 s each on 8 vCPUs (AMD EPYC).", "single points in four functionals, with PBE0's charges and bond orders, in the DFT code, 6 runs (17 to 22 atoms): 63 to 113 s each on 8 vCPUs (AMD EPYC).", "survey of the ways to fall apart, with the learned potential OrbMol-v2 (22 atoms): 74 s on 4 vCPUs (AMD EPYC).", "CCSD(T) in a triple-zeta basis, and MP2 in a quadruple-zeta one, in the DFT code, 7 runs (14 to 22 atoms): 20 to 789 s each on 16 vCPUs (AMD EPYC).", "PBE0-D3(BJ) relaxations and vibrations, in the DFT code, 7 runs (1 to 14 atoms): 3 to 103 s each on 4 vCPUs (AMD EPYC).", "single points in four functionals, with PBE0's charges and bond orders, in the DFT code, 7 runs (1 to 14 atoms): 4 to 151 s each on 4 vCPUs (AMD EPYC).", "CCSD(T) in a triple-zeta basis, and MP2 in a quadruple-zeta one, in the DFT code, 4 runs (1 to 8 atoms): 2 to 8 s each on 4 vCPUs (AMD EPYC).", "CCSD(T) in a triple-zeta basis, and MP2 in a quadruple-zeta one, in the DFT code, in which at least one calculation stopped for want of memory (21 atoms): 139 s on 16 vCPUs (AMD EPYC).", "CCSD(T) in a triple-zeta basis, and MP2 in a quadruple-zeta one, in the DFT code (21 atoms): 929 s on 32 vCPUs (AMD EPYC).", "search for a saddle point, with the learned potential OrbMol-v2, 5 runs (22 atoms): 365 to 673 s each on 4 vCPUs (AMD EPYC).", "CCSD(T) in a triple-zeta basis, and MP2 in a quadruple-zeta one, in the DFT code (8 atoms): 12 s on 8 vCPUs (AMD EPYC).", "PBE0-D3(BJ) saddle search and vibrations, in the DFT code, 2 runs (22 atoms): 102 to 125 s each on 8 vCPUs (AMD EPYC)."]}